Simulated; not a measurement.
{"step": "Cl2* → 2 Cl*", "face": "C49-TiSi₂(021)", "about": "Part of a network of reactions for the thermal atomic layer deposition of TiSi2 on itself. The slab was cut from the crystal at rev-vdW-DF2's lattice (a = 3.537, b = 13.585, c = 3.572 Å), and is 8.6 Å thick, with its lowest 56% of atoms held and Si outermost. In rev-vdW-DF2 it had the lowest surface energy, by only 0.1%, of 34 endings of 9 low-index faces that aren't polar, each in its smallest cell, at chemical potentials midway between those of the film's equilibria with its two neighbouring solids. In rev-vdW-DF2's tests of this slab with Cl, CO and an adatom, a finer k-mesh than the energies' moved an energy of adsorption by up to 0.010 eV (0.7%), a wider cell (where the site was the same) by 0.01 eV (0.8%), and more held layers by 0.04 eV (3.3%), where the percentages are of those energies' mean size. By rev-vdW-DF2's static energies this ending would take up more Si even at the film's Si-poor limit, so a lone fragment here binds to a face that would probably be partly covered. The solid TiSi2 of a cycle's reactions is the usual form, against which this one's static energy is -0.015 eV an atom in rev-vdW-DF2. The film is taken to be this form of the crystal, though it may grow in another, or be amorphous.", "method": "Plane-wave PAW DFT in our DFT code. rev-vdW-DF2 made the structures and vibrations, from starts that learned potentials proposed, and r²SCAN+rVV10, optB88-vdW and RPBE are single points on those structures. optB88-vdW is close kin to rev-vdW-DF2, so their agreement shows little, and RPBE has no dispersion, so it binds large fragments too weakly. A star marks what is adsorbed. Each fragment is alone in its cell on a clean face, where a film that grows is crowded and rough. Energies are electronic, with no zero-point energy unless they say so. The slab is Ti30Si60, with its lowest 50 atoms held, in a cell of 1.36 nm² by 25 Å, with a dipole correction. Its k-mesh is 2×2 shifted for structures and 3×3 for energies, which are extrapolated from a Gaussian smearing of 0.2 eV. Each energy had a search for lower electronic states. rev-vdW-DF2's also tested for a magnet, and the other methods have spin only where it found one. Wavenumbers are with the slab held still, so by the reduced mass the stretch of a bond to one of its atoms is too low, by up to about half where that atom is much the lighter. Reactants and products are each at their lowest found, and apart, from runs that aren't among those timed here. Free molecules and solids were relaxed in rev-vdW-DF2 too, in cells and meshes of their own, and each method has one cutoff for them and the slab. Atoms count as bonded within 1.22 times the sum of their covalent radii plus 0.1 Å, and hollows of different stacking aren't told apart.", "search": "The learned potential PET-MAD began 18 scans and 40 guesses with the bonds half made, and refined the lowest. DFT tried 1 of the lowest paths, and a lower one may exist. Moves between sites and conformers are taken to be faster than the step. One calculator jumped between all these structures, which is the likely cause of any warning on its trajectory's energy.", "known_errors": ["Against 15 barriers of small molecules on Ru, Rh, Ir and NiAl, derived from measurements (three are those of functionals that match molecular beams, one of them RPBE), the mean absolute error was 0.41 eV (46% of the mean size) in rev-vdW-DF2, 0.50 (55%) in r²SCAN+rVV10, 0.35 (39%) in optB88-vdW and 0.16 (18%) in RPBE. On average rev-vdW-DF2 put the 7 from the gas 0.56 eV (77%) too low, the 5 splittings on the surface 0.29 eV (31%) too low and the 3 recombinations 0.28 eV (22%) too high. In rev-vdW-DF2, 29 differences between them of over 0.2 eV (0.87 on average) were 58% off, and 86% had the right sign. So rev-vdW-DF2 missed our pass mark (0.2 eV and 25%, with differences under 50% off and 85% right in sign). RPBE met it. Trends between faces are barely tested. No measured case had a halogen, a precursor or a large ligand, or was on Mo or a silicide.", "A random 162 steps were searched again on PET-MAD alone, about three times as hard and from another seed. In rev-vdW-DF2 its top was over 0.1 eV lower (about 14% of a typical barrier) in 24, and that much higher in 11. Only 10 of the lower ones were converged saddles that lead to the products, and those were at most 0.5 eV lower.", "As a test of the program alone, VASP made r²SCAN+rVV10 single points on the same structures for 1099 steps of smaller fragments without spin. Its barriers differed from our DFT code's by a mean 0.004 eV (0.6% of their mean size), and by at most 0.03."], "outcome": "On the lowest proposed path DFT found no saddle, and its start relaxed straight to the products. The top is no stationary point: DFT relaxed it with its reacting coordinates held where PET-MAD's path was highest, and with springs on any other bond within the adsorbate that was about to part. Its distances from the slab were held too, as a first relaxation slid away from that point or was otherwise unsound.", "top_above_the_free_molecule_eV": {"rev-vdW-DF2": -0.23, "r²SCAN+rVV10": -0.23, "optB88-vdW": -0.29, "RPBE": 0.13, "range": "0.42 eV, 191% of their mean size (0.06 eV without RPBE)", "signs": "differ, but only by RPBE's"}, "rates": {"about": "By transition-state theory, at kT/h over the highest in free energy of the top and the two sides, with no tunnelling, diffusion or count of equivalent paths. Where two fragments meet, a constant is per site, and is to be multiplied by both coverages. The adsorbate's atoms vibrate harmonically on a rigid slab, with imaginary modes and those under 50 cm⁻¹ raised to that, which understates the entropy of what is loosely bound.", "°C": [200, 300, 400], "backward": {"rev-vdW-DF2_zero_point_change_to_the_top_eV": -0.03, "rev-vdW-DF2_prefactor_over_the_top_at_300_°C_per_s": "1.3e+14", "log10_rate_constant_per_s": {"rev-vdW-DF2": [-33.4, -25.1, -19.2], "r²SCAN+rVV10": [-37.6, -28.5, -22.1], "optB88-vdW": [-32.7, -24.5, -18.7], "RPBE": [-28.4, -20.9, -15.7], "range": [9.2, 7.6, 6.4], "range_without_RPBE": [4.9, 4.0, 3.4]}}}, "in_rev-vdW-DF2": {"apart": {"Cl*": "Cl to 1 Si and 1 Ti"}, "along_the_path": {"top": {"eV_against_the_top_on_the_structures_mesh": 0.0, "parting_Cl1–Cl2_Å": 2.02, "bonded": "no bond to the slab"}, "after": {"eV_against_the_top_on_the_structures_mesh": -3.27, "parting_Cl1–Cl2_Å": 3.36, "bonded": "Cl to 1 Si; Cl to 1 Si and 1 Ti"}}, "at_the_top": {"bonds_to_the_slab_Å": "none, and the nearest contact is 3.66 Å", "own_bonds_Å": {"Cl1–Cl2": 2.02}, "bader_charge_e": -0.09, "bader_charges_e": {"Cl1": -0.04, "Cl2": -0.04}, "work_function_eV": {"clean": 4.95, "with_it": 5.02}, "largest_move_of_a_slab_atom_Å": 0.03, "wavenumbers_cm-1": "46i 40i 13 19 35 368", "structure_Å": "Cl1 0.00 0.00 2.96; Cl2 1.57 -1.28 3.00"}}, "notes": ["Cl2* has no energy, as it relaxed to 2 Cl*.", "No barrier was sought between the gas and its adsorbed state."], "run_times": ["a search for a fragment's poses with the learned potential PET-MAD (92 atoms): 413 s on 16 vCPUs (Intel Xeon).", "a search for a step's saddles with the learned potential PET-MAD (92 atoms): 1,584 s on 16 vCPUs (Intel Xeon).", "rev-vdW-DF2 search for a saddle and its ends in our DFT code, with the learned potential PET-MAD choosing the steps (92 atoms): 527 s on 16 vCPUs (AMD EPYC).", "rev-vdW-DF2 relaxation of a slab in our DFT code (90 atoms): 52 s on 16 vCPUs (Intel Xeon).", "rev-vdW-DF2 single point on a slab in our DFT code, with a search for lower electronic states, 3 runs (90 to 92 atoms): 31 to 283 s each on 16 vCPUs (AMD EPYC, Intel Xeon).", "r²SCAN+rVV10 single point on a slab in our DFT code, with a search for lower electronic states, 2 runs (90 to 92 atoms): 119 to 193 s each on 16 vCPUs (AMD EPYC, Intel Xeon).", "optB88-vdW single point on a slab in our DFT code, with a search for lower electronic states, 2 runs (90 to 92 atoms): 33 to 109 s each on 16 vCPUs (AMD EPYC, Intel Xeon).", "RPBE single point on a slab in our DFT code, with a search for lower electronic states, 2 runs (90 to 92 atoms): 44 to 56 s each on 16 vCPUs (AMD EPYC, Intel Xeon).", "rev-vdW-DF2 relaxation of a held top in our DFT code, with the learned potential PET-MAD choosing the steps (92 atoms): 176 s on 16 vCPUs (Intel Xeon).", "rev-vdW-DF2 force constants of an adsorbate by finite differences in our DFT code (92 atoms): 213 s on 16 vCPUs (AMD EPYC)."]}